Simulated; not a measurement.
{"formula": "Sr2CoGe2O7", "space_group": "P-42_1m", "property": "band gap", "method": {"name": "HSE06, without phonons or spin–orbit coupling", "program": "dft", "known_error": "In our tests on 44 magnetic insulators of 3d metals, HSE06 missed the measured gap, mostly an edge of absorption, by 0.7 eV on average, and was usually too wide."}, "notes": ["Excitations within a partly filled d shell can absorb light far below this gap.", "The remaining notes are on the crystal's structure and ground state.", "r²SCAN+U can choose the wrong magnetic order, or give one to a crystal that really has none."], "caution": "The crystal's structure or ground state is in some doubt; see the notes after the results.", "structure": {"cell": {"a": 8.182, "c": 5.328}, "sites": [["Sr", "4e", 0.1653, 0.6653, 0.4933], ["Co", "2a", 0, 0, 0], ["Ge", "4e", 0.3574, 0.8574, 0.0496], ["O", "2c", 0, 0.5, 0.8179], ["O", "4e", 0.3615, 0.8615, 0.7264], ["O", "8f", 0.0815, 0.1798, 0.7909]], "relaxed_in": "r²SCAN+U (U = 2.3 eV on Co)", "starting_structure": "a measured one from the Crystallography Open Database"}, "values": {"band_gap_eV": 3.46, "gap_type": "indirect", "valence_top_at": "M", "conduction_bottom_at": "Γ", "least_direct_gap_eV": 3.52, "least_direct_gap_at": "Γ", "sizes_of_the_largest_moments_within_atomic_spheres_μB": {"Co": 2.51}}, "measured": ["Measured: ordered moment 2.81 μB (for Co, 2.5 K, neutron powder diffraction)."], "ground_state": {"method": "r²SCAN+U", "program": "dft", "energy_above_hull_meV_per_atom": 0, "band_gap_eV": 2.62, "magnetic_order": "antiferromagnetic"}, "notes_on_the_results": {"notes": ["The remaining notes are on the crystal's structure and ground state.", "One compound that might be among its lowest competing phases, Co₂₉Ge₁₃O₅₆ (from the Materials Project, space group R3, with 98 atoms in its primitive cell), went uncalculated, so the energy above the hull may be too low."]}, "run_times": {"this_property": ["HSE06 single point with band energies (24 atoms, 36 k-points, bands at 3 k-points, spin-polarised): 3.7 min on 16 vCPUs (AMD EPYC)."]}}